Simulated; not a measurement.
{"subject": "a clean grain boundary", "material": "Os (hcp)", "boundary": "(10-16)[1-210] symmetric tilt boundary", "method": "Plane-wave PAW DFT in our DFT code, at 0 K, without vibrations or spin–orbit coupling. The cell is a periodic bicrystal of 72 atoms, with two equivalent boundaries about 13 Å apart. r²SCAN relaxed its atoms (to 0.01 eV/Å, from a shaken start in place of the program's test for saddles) and its third vector, with the other two held at r²SCAN's bulk lattice. The boundary's energy is the bicrystal's excess over the perfect crystal, on the same k-points in the plane. The work of separation is the energy to part one boundary into two faces in the same repeat, so it has no plastic work and no larger reconstruction. The faces are as the cut leaves them, and may keep part of the boundary. r²SCAN relaxed the faces on a coarser mesh, and their energy is on the bicrystal's. The values in PBEsol and RPBE are single points on r²SCAN's structures, scaled evenly to each method's own bulk volume. The bicrystal's mesh has 88 k-points, a Gaussian smearing of 0.15 eV is extrapolated to none, and the smooth cutoff's middle is 540 eV in r²SCAN, 450 eV in PBEsol and 450 eV in RPBE. The search for lower electronic states was on for these energies.", "search": "Potentials only proposed the structures. 522 trials, many with annealing, varied the grains' slide and the boundary's number of atoms, in repeats of up to 2 coincidence cells. Most ran on the learned potential NEP89, and the learned potential PET-MAD ranked the best. The first two searches, which were independent, ended on the same energy. r²SCAN relaxed 3 candidates, and this is the lowest that ended soundly, or the simplest within 0.003 J/m² plus 0.7% of it. The cut is the weakest that the potential found among 53 flat and wavy ones, with the two weakest compared in r²SCAN.", "lab_check": "This sort missed its lab check, of clean boundaries in metals. The median of three of our higher-energy boundaries stood for a polycrystal. The energies were measured hot, and ours are at 0 K. Works of separation are unchecked.", "our_tests": "These are of samples from all our crystals. Of 62 boundaries searched again, about three times as long and from other seeds, 4 fell by 3 to 5% in energy and no other by over 1%. In 30, grains 1.7 times as thick changed the energy by 1.3% on average (at most 6.5%), and the excess volume by 0.03 Å (10% of its mean). Relaxing 13 again, with no symmetry and the program's own tolerances and test for saddles, left 12 within 0.5%, while one grain of the other transformed. On six, VASP's r²SCAN was within 3% of our DFT code's in the work of separation, and in the energy within 4%, or 0.003 J/m² for a twin of 0.02.", "geometry": {"relation": "The upper grain is the lower one turned by 180° about the boundary's normal.", "disorientation_deg": 34, "lower_grain's_directions": {"x": "[1-210]", "y": "[30-3-1]"}, "r²SCAN_lattice_constants_A": [2.738, 2.738, 4.318], "in_series": ["symmetric tilt about [1-210], at 34° (the tilt angle, which is 0° on (0001))"]}, "boundary_energy_J_m2": {"r²SCAN": 2.12, "PBEsol": 2.213, "RPBE": 1.943}, "work_of_separation_J_m2": {"r²SCAN": 5.24, "PBEsol": 5.56, "RPBE": 4.46}, "agreement": "The methods agree on the sign of the boundary's energy, and span 13% of r²SCAN's value. The methods agree on the sign of the work of separation, and span 21% of r²SCAN's value.", "r²SCAN_plain_faces": {"about": "r²SCAN relaxed the perfect crystal's slab, 14 Å thick or more and in its smallest repeat, at the flat cut on this plane that the potential found weakest. Where the grains' planes differ, it's the mean of their two slabs. The work to those faces is the work of that cleaving less the boundary's energy.", "work_of_cleaving_the_perfect_crystal_J_m2": 7.35, "work_of_separation_to_those_faces_J_m2": 5.23}, "r²SCAN_form": {"about": "A bond joins atoms within 3.28 Å. An atom is disturbed if its nearest shells, of twelve or more atoms, lie, as a root mean square, over a tenth of the shortest bond from their places in either grain. A hole's radius is the distance from its middle to the nearest nucleus. Counts are for one boundary.", "excess_volume_A3_per_A2": 0.33, "repeat_in_coincidence_cells": 1, "repeat's_area_A2": 40.7, "the_boundary's_plane_is": "a glide plane", "disturbed_atoms_per_nm2": 34.4, "net_bonds_missing_per_nm2": 19.7, "bonds_cut_in_separation_per_nm2": 39.3, "shortest_distances_A": {"bicrystal": {"Os–Os": 2.58}, "bulk": {"Os–Os": 2.68}}, "roomiest_hole's_radius_A": {"bicrystal": 2.07, "bulk": 1.91}}, "r²SCAN_sites": {"about": "The 7 most disturbed of the boundary's unlike sites, and then the bulk's.", "columns": ["element", "height_over_the_boundary_A", "in_each_repeat", "bonds", "shortest_bond_A", "mean_bond_A", "voronoi_volume_A3", "bader_charge_e"], "rows": [["Os", 1.18, 2, 10, 2.6, 2.67, 14.7, -0.05], ["Os", 0.03, 2, 11, 2.6, 2.75, 15.2, -0.05], ["Os", 1.32, 2, 11, 2.62, 2.75, 15.5, -0.01], ["Os", 0.6, 2, 11, 2.63, 2.72, 15.1, -0.01], ["Os", 2.12, 2, 11, 2.58, 2.66, 13.9, -0.05], ["Os", 2.65, 2, 11, 2.65, 2.74, 15.5, 0.02], ["Os", 1.7, 2, 11, 2.65, 2.71, 14.9, 0.04], ["Os", "bulk", null, 12, 2.68, 2.71, 14.0, 0.0]]}, "r²SCAN_other_forms": [{"repeat_in_coincidence_cells": 1, "boundary_energy_J_m2": 2.226, "excess_volume_A3_per_A2": 0.29}, {"repeat_in_coincidence_cells": 1, "boundary_energy_J_m2": 2.391, "excess_volume_A3_per_A2": 0.28}], "r²SCAN_structure": {"about": "The relaxed bicrystal, in Cartesian Å. One boundary lies at z = 12.72, and the other at about 0.", "cell": [[2.738, 0.0, 0.0], [0.0, 14.868, 0.0], [0.0, 0.0, 25.443]], "atoms": ["Os 2.05 8.61 0.03", "Os 0.68 3.43 0.60", "Os 2.05 12.36 1.18", "Os 2.05 5.72 1.32", "Os 0.68 14.57 1.70", "Os 0.68 7.92 2.12", "Os 2.05 2.02 2.48", "Os 2.05 10.13 2.65", "Os 0.68 4.32 3.08", "Os 0.68 12.44 3.38", "Os 2.05 6.52 3.92", "Os 2.05 14.74 4.01", "Os 0.68 8.85 4.53", "Os 0.68 2.16 4.71", "Os 2.05 11.06 5.22", "Os 2.05 4.40 5.44", "Os 0.68 13.38 5.85", "Os 0.68 6.69 6.16", "Os 2.05 0.74 6.57", "Os 2.05 8.92 6.87", "Os 0.68 3.04 7.28", "Os 0.68 11.24 7.50", "Os 2.05 5.27 8.01", "Os 2.05 13.46 8.19", "Os 0.68 7.56 8.71", "Os 0.68 0.91 8.80", "Os 2.05 9.86 9.34", "Os 2.05 3.11 9.65", "Os 0.68 12.17 10.07", "Os 0.68 5.41 10.24", "Os 2.05 14.38 10.60", "Os 2.05 7.74 11.02", "Os 0.68 1.71 11.41", "Os 0.68 9.95 11.54", "Os 2.05 4.01 12.12", "Os 0.68 13.69 12.70", "Os 0.68 6.25 12.75", "Os 2.05 11.44 13.32", "Os 0.68 2.51 13.90", "Os 0.68 9.14 14.04", "Os 2.05 0.30 14.42", "Os 2.05 6.95 14.85", "Os 0.68 12.84 15.20", "Os 0.68 4.74 15.37", "Os 2.05 10.55 15.80", "Os 2.05 2.43 16.11", "Os 0.68 8.35 16.64", "Os 0.68 0.13 16.73", "Os 2.05 6.02 17.26", "Os 2.05 12.70 17.44", "Os 0.68 3.80 17.94", "Os 0.68 10.47 18.17", "Os 2.05 1.49 18.57", "Os 2.05 8.18 18.88", "Os 0.68 14.12 19.29", "Os 0.68 5.94 19.60", "Os 2.05 11.83 20.00", "Os 2.05 3.63 20.22", "Os 0.68 9.60 20.73", "Os 0.68 1.41 20.91", "Os 2.05 7.31 21.44", "Os 2.05 13.96 21.52", "Os 0.68 5.01 22.06", "Os 0.68 11.75 22.37", "Os 2.05 2.69 22.80", "Os 2.05 9.46 22.97", "Os 0.68 0.49 23.32", "Os 0.68 7.13 23.74", "Os 2.05 13.16 24.13", "Os 2.05 4.92 24.27", "Os 0.68 10.86 24.84", "Os 2.05 1.18 25.42"]}, "run_times": ["search for the boundary's low forms, on the learned potential NEP89 (in LAMMPS) and the learned potential PET-MAD, 2 runs: 259 to 267 s each on 16 vCPUs (AMD EPYC).", "r²SCAN relaxation of the bulk, in our DFT code (2 atoms): 34 s on 16 vCPUs (AMD EPYC).", "r²SCAN relaxation of one form of the boundary, with single points of it and of the perfect crystal, in our DFT code, 3 runs (70 to 74 atoms): 345 to 770 s each on 16 vCPUs (AMD EPYC, Intel Xeon).", "r²SCAN single points of the bicrystal and the perfect crystal, in our DFT code (72 atoms): 4,878 s on 16 vCPUs (Intel Xeon).", "search for the weakest cut, on the learned potential PET-MAD (72 atoms): 139 s on 16 vCPUs (AMD EPYC).", "r²SCAN relaxation and single point of the cleaved cell, in our DFT code, 2 runs (72 atoms): 1,601 to 2,142 s each on 16 vCPUs (Intel Xeon).", "PBEsol relaxation of the bulk, in our DFT code (2 atoms): 21 s on 16 vCPUs (AMD EPYC).", "PBEsol single points of the bicrystal and the perfect crystal, in our DFT code (72 atoms): 24 s on one H100.", "PBEsol single point of the cleaved cell, in our DFT code (72 atoms): 23 s on one H100.", "RPBE relaxation of the bulk, in our DFT code (2 atoms): 18 s on 16 vCPUs (AMD EPYC).", "RPBE single points of the bicrystal and the perfect crystal, in our DFT code (72 atoms): 34 s on one H100.", "RPBE single point of the cleaved cell, in our DFT code (72 atoms): 26 s on one H100.", "r²SCAN single points of the bicrystal and the perfect crystal, in our DFT code, 2 runs (70 to 74 atoms): 74 to 91 s each on one H100.", "search for the perfect crystal's weakest flat cut, on the learned potential PET-MAD (42 atoms): 19 s on 8 vCPUs (AMD EPYC).", "r²SCAN relaxation and single point of the cleaved cell, in our DFT code (42 atoms): 41 s on one H100."]}